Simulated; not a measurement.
{"material": "amorphous Sb₂₄S₇₆", "family": "infrared chalcogenide glasses", "design": {"base": "S", "second": "Sb", "second_percent": 24, "third": null, "third_percent": 0, "fourth": null, "fourth_percent": 0}, "nominal_atomic_percent": {"S": 76.0, "Sb": 24.0}, "method": "One cell of this glass. A learned potential (a NEP) made a melt of about 100 atoms at 1400 K. The DFT code then cooled it on r²SCAN+rVV10's own forces, from 1200 to 300 K at 14 K/ps under 0.3 GPa, at Γ, with large-core PAW datasets, a cutoff of 300 eV, a smearing of 0.15 eV, steps of 7 fs and a loose convergence of the electrons. It then relaxed the atoms and the volume at 0 K, with its usual datasets. One cell's values scatter about the glass's. The load was chosen to bring six trial glasses near their measured densities when a learned potential cooled them. So fast a quench leaves more disorder than a real glass has, and the composition may really crystallise or unmix. The DFT code calculated the cells in r²SCAN+rVV10 at Γ, without spin. A cell counts as relaxed if no force is over 0.15 eV/Å. A learned potential proposes how the ions follow a strain or a field, and directions in which it slides are pinned. That can leave one cell's modulus a fifth too high. The moduli are Voigt's averages, an upper bound. Neighbours are counted within 0.4 Å of the sum of their covalent radii but not across four-membered rings, and their means are over the atoms. The mean bond length averages each kind of bond's median. The formation energy is from the elements' crystals, in the same build and at the same cutoff but on their own k-meshes, with no correction. The electrons' responses are plain r²SCAN's. ε∞ and the Born charges are by perturbation theory, on a shifted 2×2×2 mesh. The spectrum is the DFT code's, of independent electrons on a 2×2×2 mesh, with the empty bands raised by HSE06's shift. Tauc's line is fitted where α is 100,000 to 400,000 per cm. The index is at 1550 nm, from that spectrum alone. The index leaves out the defects' absorption, below the Tauc gap or under 0.25 eV in r²SCAN. From that cut up to the foot of the range of Tauc's fit, or to 0.2 eV above the cut if that is higher, ε₂ is capped by a curve of Tauc's form, (1 − cut/E)², which is scaled to meet the spectrum there, so that ε₂ falls to zero with no step. That shape is a choice. The cut, and the share of ε₂ that the cap keeps, are the whole glass's. A nearly gapless cell's index can be a fifth from the others'. In plain r²SCAN this cell's gap is 1.66 eV at Γ, but 1.57 eV on the spectrum's mesh, so a gap at Γ overstates its band gap.", "check_against_measurements": "None of these values has been checked against measurements.", "atoms_in_the_cell": {"S": 76, "Sb": 24}, "density_g_per_cm3": 3.132, "mean_coordination": 2.24, "mean_bond_length_angstrom": 2.333, "formation_energy_ev_per_atom": -0.089, "static_dielectric_constant": 9.337, "refractive_index": 2.392, "tauc_gap_ev": 2.143, "electronic_dielectric_constant": 5.944, "hse06_gap_between_levels_at_gamma_ev": 2.205, "failures": ["It gave no elastic constants. They came out unstable, which this method's noise can cause."], "structure_relaxed_by_dft": {"cubic_cell_side_angstrom": 14.163, "positions_angstrom": {"S": [[3.499, 1.551, 6.159], [3.383, 7.956, 13.882], [0.311, 0.206, 7.255], [4.19, 2.779, 4.68], [6.525, 1.799, 12.17], [6.376, 2.993, 7.781], [12.52, 6.811, 4.88], [3.751, 5.782, 2.009], [9.593, 9.82, 13.282], [3.676, 12.566, 10.684], [3.846, 7.543, 10.142], [7.32, 7.449, 12.728], [7.696, 13.003, 4.616], [4.455, 8.138, 4.221], [1.257, 4.46, 12.944], [2.254, 7.007, 1.132], [10.003, 10.84, 9.926], [9.321, 4.402, 13.632], [3.696, 6.214, 3.992], [12.379, 2.299, 13.465], [9.388, 7.919, 2.231], [10.519, 5.754, 12.782], [3.389, 3.563, 9.981], [10.115, 0.836, 2.392], [5.337, 10.366, 8.955], [4.894, 0.038, 6.293], [0.274, 2.564, 4.362], [3.133, 11.344, 6.614], [5.097, 2.949, 13.122], [2.605, 1.972, 1.261], [6.8, 13.338, 0.634], [11.762, 6.478, 0.291], [0.133, 14.107, 12.001], [9.396, 5.193, 6.791], [0.106, 2.578, 10.112], [4.39, 9.829, 7.134], [9.897, 11.576, 2.265], [3.963, 5.444, 7.12], [4.221, 12.556, 5.287], [13.146, 12.307, 4.387], [8.628, 14.139, 9.103], [10.856, 8.339, 7.332], [4.639, 11.769, 12.343], [7.985, 7.684, 9.266], [10.781, 2.789, 10.444], [9.72, 13.486, 12.253], [3.392, 12.853, 1.681], [0.113, 7.813, 12.562], [8.186, 2.195, 4.903], [13.69, 12.757, 8.2], [13.515, 5.571, 3.535], [13.071, 1.735, 7.21], [4.333, 9.494, 0.696], [0.162, 10.306, 1.491], [0.805, 8.966, 4.837], [0.698, 4.551, 4.733], [1.231, 9.72, 9.678], [12.649, 2.01, 5.196], [6.186, 12.104, 8.475], [10.707, 6.271, 1.949], [1.023, 12.538, 4.282], [12.549, 0.292, 13.046], [5.548, 4.917, 12.817], [8.898, 3.583, 10.154], [6.274, 10.704, 2.922], [10.543, 11.675, 6.413], [13.024, 2.57, 1.223], [7.115, 2.884, 1.503], [7.643, 9.283, 13.618], [4.937, 13.64, 9.602], [13.4, 9.481, 9.29], [1.439, 13.15, 13.275], [0.527, 6.0, 9.463], [13.008, 8.661, 4.195], [12.742, 10.881, 12.675], [6.715, 7.303, 7.695]], "Sb": [[4.588, 13.789, 13.839], [8.859, 2.951, 7.742], [1.985, 2.463, 11.692], [1.031, 3.854, 1.099], [1.958, 10.44, 3.123], [5.308, 5.819, 9.176], [2.046, 7.67, 8.486], [8.487, 10.749, 4.084], [9.164, 10.045, 7.764], [7.266, 5.645, 0.323], [10.131, 6.427, 8.743], [10.939, 9.611, 1.237], [8.09, 1.123, 14.044], [12.336, 8.767, 11.464], [5.78, 4.334, 5.828], [5.973, 8.421, 2.25], [1.271, 14.095, 1.472], [0.874, 10.091, 13.237], [8.146, 12.312, 10.744], [10.793, 0.279, 10.23], [9.696, 0.2, 4.778], [1.429, 3.902, 8.512], [9.202, 3.071, 2.826], [12.918, 11.021, 6.515]]}}, "run_times": ["melt and quench on a learned NEP in LAMMPS, and an anneal on PET-MAD-S 1.6, of which only 4 hot melts are used here, 6 runs (100 atoms): 1,241 to 1,599 s each on 4 vCPUs (AMD EPYC).", "r²SCAN+rVV10 dynamics in the DFT code, for one of a quench's four stages, 16 runs (100 atoms): 232 to 400 s each on one H100.", "r²SCAN+rVV10 relaxation, 4 runs (100 atoms): 52 to 102 s each on 8 vCPUs (Intel Xeon).", "r²SCAN optical spectrum and HSE06 levels in the DFT code, 4 runs (100 atoms): 67 to 159 s each on 16 vCPUs (AMD EPYC, Intel Xeon).", "r²SCAN+rVV10 elastic constants in the DFT code, with the ions' moves proposed by the learned potential PET-MAD-S 1.6, 3 runs (100 atoms): 157 to 206 s each on 16 vCPUs (AMD EPYC, Intel Xeon).", "r²SCAN response to a field in the DFT code, 4 runs (100 atoms): 14 to 21 s each on one H100.", "r²SCAN+rVV10 force constants in the DFT code, along moves proposed by the learned potential PET-MAD-S 1.6, 4 runs (100 atoms): 105 to 242 s each on 16 vCPUs (AMD EPYC, Intel Xeon).", "elastic constants in the DFT code, with no result: 215 s on 16 vCPUs (AMD EPYC)."]}